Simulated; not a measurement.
{"material": "amorphous Sb₁₃As₆Ge₆Se₇₅", "family": "infrared chalcogenide glasses", "design": {"base": "Se", "second": "Ge", "second_percent": 6, "third": "Sb", "third_percent": 13, "fourth": "As", "fourth_percent": 6}, "nominal_atomic_percent": {"As": 6.0, "Ge": 6.0, "Sb": 13.0, "Se": 75.0}, "method": "One cell of this glass, which learned potentials quenched from the melt and DFT then relaxed. One cell's values scatter about the glass's. The melts were cooled under a load, which was chosen to bring six trial glasses near their measured densities. So fast a quench leaves more disorder than a real glass has, and the composition may really crystallise or unmix. VASP then calculated the cells in r²SCAN+rVV10 at one k-point, without spin. A cell counts as relaxed if no force is over 0.15 eV/Å. A learned potential proposes how the ions follow a strain or a field, and directions in which it slides are pinned. That can leave one cell's modulus a fifth too high. The moduli are Voigt's averages, an upper bound. Neighbours are counted within 0.4 Å of the sum of their covalent radii but not across four-membered rings, and their means are over the atoms. The mean bond length averages each kind of bond's median. The formation energy is from the elements' crystals and molecules, whose runs had their own cutoff and k-meshes, with no correction. The electrons' responses are plain r²SCAN's. The spectrum is of independent electrons on a finer mesh, with the empty bands raised by HSE06's shift. Tauc's line is fitted where α is 100,000 to 400,000 per cm. The index is at 1550 nm, from that spectrum alone. The index leaves out the defects' absorption, below the Tauc gap or under 0.25 eV in r²SCAN. A nearly gapless cell's index can be a fifth from the others'.", "check_against_measurements": {"summary": "Against measurements on chalcogenide films and glasses, this method's mean error, and its root-mean-square error in a change, were: density 3% low and 4% (32 cases, and 1 with no value); Young's modulus 14% low and 20% (32 cases); index 7% high and 11% (18 cases); dielectric constant κ 4% high and 24% (8 cases, and 2 with no value); Tauc gap 22% low and 29% (27 cases). Over amorphous materials of all sorts, they were 1% high and 2% for 50 bond lengths, and 1% high and 13% for 53 coordination numbers. Between like materials the Tauc gap did no better than predicting no change. There were too few cases to judge dielectric constant κ. No formation energy or thermal conductivity was compared.", "properties": {"density": {"bar": "met", "least_change_taken_as_resolved": "10%"}, "Young's modulus": {"bar": "missed, with an error in a change of 20%, against a bar of 13% and 44% for predicting no change", "least_change_taken_as_resolved": "22%"}, "refractive index": {"bar": "missed, with an error in a change of 11%, against a bar of 3.5% and 22% for predicting no change", "least_change_taken_as_resolved": "13%"}, "mean bond length": {"bar": "missed, with an error in a change of 2.7% among films, against a bar of 2% and 22% for predicting no change", "least_change_taken_as_resolved": "4%"}, "mean coordination number": {"bar": "missed, with an error in a change of 13% (15% among films), against a bar of 10% and 69% for predicting no change", "least_change_taken_as_resolved": "17%"}}, "failed": {"Tauc gap, between like materials": "an error in a change of 29%, against a bar of 9% and 24% for predicting no change"}}, "atoms_in_the_cell": {"As": 6, "Ge": 6, "Sb": 14, "Se": 77}, "density_g_per_cm3": 4.594, "youngs_modulus_gpa": 14.694, "mean_coordination": 2.35, "mean_bond_length_angstrom": 2.476, "formation_energy_ev_per_atom": -0.064, "static_dielectric_constant": 12.664, "refractive_index": 2.895, "tauc_gap_ev": 1.313, "bulk_modulus_gpa": 12.571, "shear_modulus_gpa": 5.629, "electronic_dielectric_constant": 7.972, "hse06_gap_between_levels_at_gamma_ev": 1.586, "failures": [], "structure_from_the_learned_potential": {"cubic_cell_side_angstrom": 14.543, "positions_angstrom": {"As": [[14.018, 3.589, 10.379], [11.913, 10.728, 1.161], [13.864, 9.202, 7.504], [5.087, 9.249, 10.752], [2.928, 0.096, 1.295], [0.629, 7.164, 13.197]], "Ge": [[9.884, 11.799, 3.196], [3.562, 4.222, 5.729], [11.765, 14.18, 0.607], [0.938, 6.513, 6.53], [4.053, 12.001, 14.313], [3.182, 11.81, 5.017]], "Sb": [[10.651, 5.467, 9.717], [1.523, 14.036, 12.368], [10.417, 2.262, 6.864], [11.571, 9.142, 10.634], [6.045, 1.34, 13.543], [12.798, 5.171, 2.491], [9.101, 10.34, 6.129], [9.254, 4.251, 3.674], [8.391, 1.488, 10.189], [7.93, 4.669, 0.234], [9.207, 8.514, 0.269], [5.83, 10.718, 2.607], [5.057, 3.645, 9.679], [6.319, 1.842, 6.34]], "Se": [[8.425, 6.915, 10.749], [8.845, 12.316, 9.378], [5.844, 7.21, 7.878], [11.123, 1.657, 10.367], [12.696, 5.032, 14.434], [6.809, 8.37, 3.27], [1.77, 8.07, 0.568], [10.838, 3.61, 11.604], [8.583, 11.31, 1.324], [14.015, 10.094, 10.645], [12.183, 12.228, 13.864], [13.775, 0.939, 0.518], [2.794, 1.333, 13.739], [10.698, 9.77, 4.177], [3.286, 6.577, 5.957], [12.884, 4.252, 8.396], [7.706, 5.554, 5.481], [10.212, 1.216, 14.196], [6.788, 9.195, 5.471], [3.78, 4.045, 1.001], [0.23, 4.237, 6.149], [14.088, 10.447, 2.306], [5.228, 0.199, 4.591], [2.066, 13.928, 4.766], [0.109, 8.201, 2.195], [9.526, 6.164, 13.421], [0.428, 4.825, 13.834], [8.192, 11.992, 13.011], [8.146, 0.305, 0.345], [4.744, 5.951, 1.941], [1.722, 3.64, 4.372], [3.022, 9.507, 11.95], [5.152, 13.604, 1.185], [2.886, 7.091, 12.309], [10.564, 6.418, 2.696], [5.536, 2.483, 1.369], [2.735, 11.506, 8.627], [5.551, 3.64, 4.552], [8.766, 12.699, 5.098], [13.764, 0.94, 12.69], [7.071, 12.387, 11.002], [7.106, 3.523, 12.584], [11.675, 2.731, 2.82], [5.343, 12.636, 5.662], [5.468, 1.212, 10.204], [14.485, 13.452, 3.897], [11.33, 13.717, 2.895], [0.686, 7.56, 8.646], [2.974, 3.93, 11.366], [6.198, 6.628, 0.22], [3.606, 2.739, 7.599], [13.98, 7.973, 5.408], [13.503, 13.913, 7.154], [13.391, 12.171, 5.492], [2.033, 0.611, 10.03], [11.797, 8.765, 14.393], [4.375, 7.159, 9.715], [5.071, 9.932, 0.222], [12.345, 6.792, 11.286], [8.686, 1.64, 4.982], [4.951, 10.889, 8.95], [7.8, 8.144, 8.84], [12.116, 12.936, 8.742], [4.09, 12.561, 12.068], [11.015, 4.655, 5.738], [1.495, 4.681, 9.716], [13.382, 12.373, 10.649], [8.37, 9.608, 12.548], [8.532, 14.313, 8.18], [1.859, 12.553, 0.657], [2.285, 10.343, 6.662], [11.558, 8.626, 8.053], [14.366, 1.24, 9.599], [12.436, 2.006, 4.916], [3.257, 10.259, 3.29], [9.623, 6.452, 6.567], [8.337, 3.442, 8.497]]}}, "structure_relaxed_by_dft": {"cubic_cell_side_angstrom": 14.634, "positions_angstrom": {"As": [[14.593, 3.324, 10.357], [11.834, 10.832, 1.058], [14.224, 9.522, 7.753], [5.29, 8.703, 11.437], [2.67, 0.363, 1.114], [0.722, 6.988, 13.512]], "Ge": [[9.841, 11.954, 3.062], [3.587, 4.389, 5.559], [11.503, 14.284, 0.473], [1.148, 6.942, 6.357], [3.801, 12.192, 14.498], [3.213, 11.965, 5.626]], "Sb": [[11.237, 5.231, 9.687], [1.723, 14.069, 12.188], [10.134, 1.94, 7.136], [11.684, 9.004, 10.604], [6.009, 1.404, 13.691], [13.084, 5.249, 2.395], [9.011, 10.543, 6.018], [9.496, 4.381, 3.818], [8.087, 1.338, 10.191], [8.008, 4.828, 0.004], [9.002, 8.804, 0.129], [5.606, 11.039, 2.77], [4.912, 3.526, 9.145], [6.222, 1.851, 6.148]], "Se": [[8.928, 7.227, 10.496], [8.819, 12.442, 9.531], [6.078, 7.151, 8.06], [11.344, 1.415, 11.139], [12.684, 5.216, 14.485], [6.644, 8.693, 3.321], [1.598, 7.751, 0.968], [10.96, 3.608, 11.782], [8.448, 11.474, 1.231], [14.193, 9.891, 10.838], [11.986, 12.353, 13.821], [13.268, 1.198, 14.483], [2.611, 1.494, 13.605], [10.541, 9.885, 4.039], [3.551, 6.73, 6.075], [13.184, 3.88, 8.508], [7.985, 5.753, 5.458], [9.886, 1.334, 14.561], [6.694, 9.272, 5.586], [3.693, 4.21, 1.055], [0.303, 4.764, 5.799], [14.08, 10.58, 1.99], [5.256, 0.025, 4.579], [1.765, 13.873, 5.748], [14.36, 8.276, 2.284], [9.467, 6.458, 13.283], [0.267, 4.633, 13.915], [8.107, 12.388, 13.247], [7.857, 0.462, 0.758], [4.863, 6.075, 1.896], [1.769, 4.198, 4.03], [2.91, 8.719, 11.463], [4.872, 13.905, 1.13], [3.047, 6.813, 12.926], [10.857, 6.47, 2.914], [5.45, 2.622, 1.325], [3.39, 11.119, 9.296], [5.654, 3.82, 4.518], [8.451, 12.759, 4.801], [13.411, 0.693, 12.193], [7.146, 12.997, 11.144], [7.129, 3.504, 12.555], [12.084, 2.76, 2.638], [5.286, 12.965, 6.252], [5.504, 1.158, 10.028], [14.626, 13.348, 4.351], [11.47, 13.747, 2.807], [0.742, 7.547, 8.598], [3.268, 3.684, 11.131], [6.158, 6.677, 0.043], [3.225, 2.748, 7.265], [14.564, 8.78, 5.428], [12.937, 13.758, 7.314], [13.117, 12.059, 5.647], [2.314, 0.184, 9.753], [11.622, 8.828, 14.466], [5.66, 6.476, 10.187], [4.782, 10.144, 0.416], [12.742, 6.708, 11.195], [8.649, 1.593, 5.037], [5.556, 10.276, 9.657], [8.482, 8.011, 8.357], [12.115, 12.765, 9.237], [3.937, 12.668, 12.183], [11.256, 4.208, 5.861], [1.679, 4.994, 9.993], [13.734, 12.206, 10.875], [8.377, 10.068, 12.535], [8.434, 14.288, 8.084], [1.608, 12.86, 0.602], [2.758, 10.226, 7.215], [11.874, 8.839, 7.97], [0.343, 1.26, 9.065], [12.564, 2.387, 4.895], [3.111, 10.706, 3.649], [9.785, 6.97, 6.477], [8.435, 3.371, 8.52]]}}, "run_times": ["melt and quench on a learned NEP in LAMMPS, and an anneal on PET-MAD-S 1.6, 6 runs (97 to 103 atoms): 964 to 1,036 s each on 4 vCPUs (AMD EPYC, Intel Xeon).", "r²SCAN+rVV10 relaxation in VASP, 6 runs (97 to 103 atoms): 667 to 2,667 s each on 16 vCPUs (AMD EPYC, Intel Xeon).", "r²SCAN response to a field in VASP, 3 runs (97 to 103 atoms): 2,501 to 3,424 s each on 16 vCPUs (AMD EPYC).", "r²SCAN+rVV10 force constants in VASP, 3 runs (97 to 103 atoms): 457 to 813 s each on 16 vCPUs (AMD EPYC, Intel Xeon).", "r²SCAN+rVV10 elastic constants in VASP, 6 runs (97 to 103 atoms): 778 to 1,547 s each on 16 vCPUs (AMD EPYC, Intel Xeon).", "HSE06 levels in VASP, 4 runs (97 to 103 atoms): 211 to 312 s each on 16 vCPUs (AMD EPYC, Intel Xeon).", "r²SCAN optical spectrum in VASP, 4 runs (97 to 103 atoms): 482 to 912 s each on 16 vCPUs (AMD EPYC).", "r²SCAN response to a field in VASP, with no result: 116 s on 16 vCPUs (AMD EPYC)."]}